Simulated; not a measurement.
{"formula": "C14H12Ag2N8S2", "space_group": "Aea2", "property": "orbital make-up of the electronic states", "method": {"name": "r²SCAN+rVV10, with Löwdin's projections of the states", "program": "our DFT code", "known_error": "In our tests on 61 crystals, our DFT code and VASP agreed within 0.05 eV on a centre and 1 point on a share nine times in ten, but another choice of orbitals often changes a share by 10 to 60% of itself, and typically moves a centre by 0.1 eV, or by 0.3 for an early metal's d and 0.7 for a metal's p."}, "notes": ["Our DFT code projects the states on free atoms' orbitals, made orthogonal by Löwdin's method, and our own script averages over energy, so counts and shares are approximate.", "A shell's centre is the mean energy of the middle 80% of its filled states, over all its element's atoms, and its marks are the means around their 10% and 90% points. Its count includes its share of the bonds, so a formally empty shell has one too.", "What a shell has below the lowest energy that is counted, as in the 2s bands of N, O and F, is left out, so its count can be short.", "Energies are from the valence-band top, and states are counted down to −12 eV. A shell may have gaps between its marks, so its centre is a mean and needn't be a level. Weight in a distant band can pull a mark far out, and the centre too.", "The shares of the highest filled and the lowest empty state are means over any states that are degenerate with them. Those within 0.3 eV can differ, since a flatter band nearby can outweigh that state.", "The rest of the states lies in shells that aren't named, such as most elements' outer s, or in no orbital, as between the atoms. Most metals' empty p shells aren't projected on, so their neighbours' counts and shares take in part of that weight.", "The remaining notes are on the crystal's structure and ground state.", "r²SCAN+rVV10 puts Cu's and Ag's filled d levels too high, so such a compound's gap is typically 0.6 to 1.1 eV too narrow, and can close."], "structure": {"cell": {"a": 12.312, "b": 21.128, "c": 6.595}, "sites": [["Ag", "8b", 0.2194, 0.2375, -0.0183], ["C", "8b", 0.0303, 0.2167, 0.3424], ["C", "8b", 0.0992, 0.4238, 0.6109], ["C", "8b", 0.1241, 0.3623, 0.553], ["C", "8b", 0.1347, 0.496, 0.1491], ["C", "8b", 0.1598, 0.059, 0.7381], ["C", "8b", 0.1953, 0.3853, 0.078], ["C", "8b", 0.2208, 0.4485, 0.1238], ["N", "8b", 0.0396, 0.4782, 0.0889], ["N", "8b", 0.0504, 0.2548, 0.8632], ["N", "8b", 0.1759, 0.4669, 0.6461], ["N", "8b", 0.2277, 0.3428, 0.5415], ["H", "8b", 0.0153, 0.4383, 0.631], ["H", "8b", 0.0614, 0.3282, 0.5173], ["H", "8b", 0.1096, 0.0952, 0.6666], ["H", "8b", 0.1115, 0.3696, 0.0712], ["H", "8b", 0.1421, 0.059, 0.9008], ["H", "8b", 0.2457, 0.0695, 0.7204], ["S", "8b", 0.1403, 0.1741, 0.3028]], "relaxed_in": "r²SCAN+rVV10", "starting_structure": "a measured one from the Crystallography Open Database"}, "values": {"filled_shells": {"Ag 4d": {"electrons_per_atom": 9.9, "centre_eV": -2.39, "lower_mark_eV": -4.2, "upper_mark_eV": -0.9}, "C 2p": {"electrons_per_atom": 2.5, "centre_eV": -5.54, "lower_mark_eV": -8.8, "upper_mark_eV": -2.1}, "N 2p": {"electrons_per_atom": 3.4, "centre_eV": -4.31, "lower_mark_eV": -8.1, "upper_mark_eV": -1.0}, "H 1s": {"electrons_per_atom": 0.6, "centre_eV": -5.92, "lower_mark_eV": -8.6, "upper_mark_eV": -3.6}, "S 3p": {"electrons_per_atom": 4.3, "centre_eV": -3.12, "lower_mark_eV": -7.0, "upper_mark_eV": -0.4}}, "shares_within_0.3_eV_of_the_valence_band_top_percent": {"S 3p": 44, "Ag 4d": 33, "N 2p": 17, "C 2p": 2, "the rest": 3}, "shares_within_0.3_eV_of_the_conduction_band_bottom_percent": {"C 2p": 51, "N 2p": 43, "H 1s": 2, "the rest": 4}, "shares_of_the_highest_filled_state_percent": {"S 3p": 51, "Ag 4d": 30, "N 2p": 15, "C 2p": 1, "the rest": 3}, "shares_of_the_lowest_empty_state_percent": {"C 2p": 56, "N 2p": 38, "H 1s": 2, "the rest": 4}}, "ground_state": {"method": "r²SCAN+rVV10", "program": "our DFT code", "energy_above_hull_meV_per_atom": 279, "magnetic_order": "none"}, "notes_on_the_results": {"notes": ["The remaining notes are on the crystal's structure and ground state.", "Its volume ends 8% smaller and its cell's c ends 6% shorter than in the measured structure from which it began."]}, "run_times": {"this_property": ["Our DFT code, r²SCAN+rVV10 single point with density of states (76 atoms, 48 k-points, 405-point k-mesh for the density of states): 6.9 min on 16 vCPUs (AMD EPYC)."]}}